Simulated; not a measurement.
{"property": "core-level binding energies and their shifts (XPS)", "surface": "bare cubic TaN(100), distorted", "species": "Zr(NEtMe)4 (tetrakis(ethylmethylamido)zirconium), adsorbed whole. Its Zr is bonded to 1 N of the surface; 3 of its N are each bonded to 1 Ta of the surface.", "structure_from": "r²SCAN+rVV10 in our DFT code relaxed it, after a search with a learned potential. It's the lowest structure found in which the adsorbate stays whole, and its reactions, which may lead lower, weren't searched for. In that functional it lies at -3.91 eV from the clean slab and the free adsorbate.", "series": ["Core levels after adsorption of compounds of Zr on bare cubic TaN(100), distorted, changing the ligands"], "slab": "The slab was cut from the bulk crystal, with 3 atomic layers. The lowest is held at the bulk's places. The best arrangements from annealing with the learned potential PET-MAD-S were at most 0.01 eV lower in DFT. Here its cell has 48 Ta, 52 N, Zr, 12 C and 32 H in all, on 1.54 nm², which makes 0.65 of the added species per nm². Real cubic TaN has vacancies. This perfect, thin slab distorts, which lifts one top N in four and lowers the energy by about 0.17 eV for each top Ta. That pattern is this cell's, not a measured one, and an adsorbate can change it. The clean face is metastable, as a rearranged form of a slab of 64 atoms lies about 0.9 eV lower in r²SCAN+rVV10.", "definition": "A binding energy is the energy that takes one electron out of that atom's core shell, with the other electrons relaxed and the nuclei held, as in the main line of an X-ray photoelectron spectrum (XPS). It counts from the Fermi level. For a shift from a gas, the clean face's work function is added. A shift is this line less the other, so that a positive one is a higher binding energy. Its initial-state part is the change in the depth of the shell's Kohn–Sham level without a hole, and its final-state part is the rest, which is negative where the hole is better screened. Satellites, multiplets and vibrations are left out.", "method": "Plane-wave PAW DFT in VASP 6.6.1, in r²SCAN, RPBE and PBEsol, all on that one structure, with a cutoff of 450 eV, real-space projectors, Gaussian smearing of 0.15 eV, a Γ-centred 3×3 mesh, and the Coulomb kernel cut off across the vacuum. The PAW files are Ta_pv, N_GW, Zr_sv, C and H. Each energy is the difference of two self-consistent total energies, with and without the hole (ΔSCF). The hole is spherical and has no spin, and the rest of the core is frozen. The runs have no spin. The electron goes to the Fermi level. Our own classical correction, for a charge and its mirror image with the calculated dipole, takes out the repulsion of the hole's periodic images. Charges are Bader's, from critic2, and count the hole's own. They're only a rough guide to a shift, since a hole makes its atom's basin swell, and the border between two atoms of one element moves easily. So a species' gain of Bader electrons overstates what the hole draws from the slab, most of all where its atom is bonded to the surface. A bond here is a distance within about 0.4 Å of the sum of two covalent radii.", "scale": "The calculation gives only differences, so each functional is made to match one measured line of each element, which no shift depends on: Zr 3d5/2 at 178.8 eV from the Fermi level in zirconium (as given by the X-Ray Data Booklet); N 1s at 405.52 eV in NH3 gas (as given by Jana and Herbert, 2023); C 1s at 290.84 eV in CH4 gas (as given by Wang and Chong, 2025); Ta 4f7/2 at 21.6 eV from the Fermi level in tantalum (as given by the X-Ray Data Booklet).", "known_errors": "Our lab check was on faces of metals, clean and with atoms or small molecules. r²SCAN missed 19 measured shifts of the substrate's own top atoms by 0.07 eV on average, or 20% of their mean size (RPBE by 0.06 eV and PBEsol by 0.06 eV), and by 0.1 at most, and had the right sign in 15 of the 15 of 0.2 eV or more. It missed 34 binding energies by 0.20 eV on average, or 0.05% (RPBE by 0.26 eV and PBEsol by 0.27 eV), and by 0.7 at most. In a change of those from one species or surface to another it missed by 0.29 eV, or 23% of the changes' mean size. That met our own marks. It had no case like this one, with such a species on this sort of substrate, so these values' errors may be larger. A transition metal's own line in a compound is less sure: r²SCAN missed 6 measured shifts of Ti, Cr, Fe and Co between gases by 0.45 eV on average, or 18% (HSE06 by 0.30 eV). The scale of Zr and Ta is set in a metallic crystal, and carries over to other materials less well. On such scales r²SCAN's binding energies of gases were off from measurements by -0.1 to +0.1 eV for Sn, -1.2 to -0.3 eV for Ti, -1.1 to -0.3 eV for Cr, +0.3 to +0.4 eV for Fe and +0.2 to +0.9 eV for Co (at most 0.3%), and no other element was tested. A distance between such a line and another element's has that error too, and shifts between like compounds should be surer. On the molecules by which we chose the PAW files, r²SCAN's shifts differed on average from those of all-electron PySCF, whose whole core relaxes, by 0.05 eV for Zr (2%; 4 molecules; 0.05 eV in the final-state part alone), 0.04 eV for N (1%; 8 molecules; 0.02 eV in the final-state part alone), 0.05 eV for C (1%; 10 molecules; 0.03 eV in the final-state part alone) and 0.19 eV for Ta (6%; 3 molecules; 0.07 eV in the final-state part alone). In tests on Al, Cu or Ru, a line moved by 0.02 eV on average and 0.07 at most with the holes twice as far apart, at the same coverage (6 holes, in PBEsol); by 0.01 eV on average and 0.02 at most with a finer k-mesh (6 holes, in PBEsol); by 0.04 eV on average and 0.14 at most with a cutoff of 600 eV and exact projectors (6 holes, in r²SCAN). At the top of a tall species the holes' distance moved one by 0.11 eV. No thicker slab of a metal was tested. No shift of a surface species from a free molecule was checked against measurements, and such a one also has the error of the face's vacuum level. The lines are for this coverage, and include the field of the species in the other cells. In three PBEsol tests outside metals, a quarter of the coverage moved a line by 0.14 to 0.37 eV, or 14 to 27% of the species' change to the vacuum level. A line also depends on its structure: bonds 0.02 Å shorter moved one molecule's Hf 4f by 0.22 eV.", "substrate": {"about": "Its own lines are of a hole in a supercell of 128 atoms of the bulk crystal, at the slab's calculated lattice. The scales' crystals have lattices of their own, so even a pure metal's line can differ a little from the one that sets its scale.", "doubt": "Ta's levels in the clean slab's middle lie 0.8 eV higher than the bulk's, from the Fermi level in r²SCAN. So the slab is probably too thin, or too distorted, and its lines and shifts may be off by as much.", "binding_energy_eV": {"Ta 4f7/2": {"r²SCAN": 24.02, "RPBE": 23.92, "PBEsol": 23.89}, "N 1s": {"r²SCAN": 398.42, "RPBE": 398.45, "PBEsol": 398.64}}, "clean_face's_work_function_eV": {"r²SCAN": 3.28, "RPBE": 3.18, "PBEsol": 3.49}, "work_function_with_the_species_in_r²SCAN_eV": 2.42}, "lines": [{"line": "Zr 3d5/2", "atom": "Zr1", "which_is": "Zr in Zr(NEtMe)4, bonded to 4 N, and to N of the surface", "atoms_like_it_with_itself": 1, "bond_lengths_ang": {"N": [2.11, 2.18, 2.32, 2.33], "surface N": [2.09]}, "height_over_the_clean_face's_outermost_heavy_atom_ang": 2.1, "binding_energy_eV": {"r²SCAN": 180.53, "RPBE": 180.39, "PBEsol": 180.31}, "shifts": [{"from": "free Zr(NEtMe)4's Zr bonded to 4 N", "eV": {"r²SCAN": -1.34, "RPBE": -1.38, "PBEsol": -1.07}, "initial-state_part_in_r²SCAN_eV": 1.53, "final-state_part_in_r²SCAN_eV": -2.87}], "in_r²SCAN": {"bader_charge_without_and_with_the_hole_e": [2.27, 1.93], "species'_gain_of_bader_electrons_with_the_hole": 1.15, "correction_for_the_hole's_images_already_included_eV": 0.0}}, {"line": "N 1s", "atom": "N2", "which_is": "N in Zr(NEtMe)4, bonded to 2 C and Zr, and to Ta of the surface", "atoms_like_it_with_itself": 2, "bond_lengths_ang": {"C": [1.47, 1.48], "Zr": [2.33], "surface Ta": [2.33]}, "height_over_the_clean_face's_outermost_heavy_atom_ang": 1.8, "doubt": "With a hole in every cell the work function is under 2 eV, so the species probably draws too many electrons. In one such test, putting the holes twice as far apart cut those by 30%, and the line by 0.11 eV.", "binding_energy_eV": {"r²SCAN": 399.07, "RPBE": 399.02, "PBEsol": 399.12}, "shifts": [{"from": "the substrate's own line", "eV": {"r²SCAN": 0.65, "RPBE": 0.57, "PBEsol": 0.48}, "initial-state_part_in_r²SCAN_eV": -0.46, "final-state_part_in_r²SCAN_eV": 1.11}, {"from": "free Zr(NEtMe)4's N bonded to 2 C and Zr", "eV": {"r²SCAN": -0.29, "RPBE": -0.38, "PBEsol": -0.22}, "initial-state_part_in_r²SCAN_eV": 1.55, "final-state_part_in_r²SCAN_eV": -1.84}], "in_r²SCAN": {"bader_charge_without_and_with_the_hole_e": [-1.27, -1.2], "species'_gain_of_bader_electrons_with_the_hole": 0.59, "correction_for_the_hole's_images_already_included_eV": -0.01}}, {"line": "N 1s", "atom": "N3", "which_is": "N in Zr(NEtMe)4, bonded to 2 C and Zr, and to Ta of the surface", "atoms_like_it_with_itself": 1, "bond_lengths_ang": {"C": [1.47, 1.48], "Zr": [2.18], "surface Ta": [2.34]}, "height_over_the_clean_face's_outermost_heavy_atom_ang": 1.7, "doubt": "With a hole in every cell the work function is under 2 eV, so the species probably draws too many electrons. In one such test, putting the holes twice as far apart cut those by 30%, and the line by 0.11 eV.", "binding_energy_eV": {"r²SCAN": 399.56, "RPBE": 399.5, "PBEsol": 399.6}, "shifts": [{"from": "the substrate's own line", "eV": {"r²SCAN": 1.14, "RPBE": 1.05, "PBEsol": 0.96}, "initial-state_part_in_r²SCAN_eV": 0.05, "final-state_part_in_r²SCAN_eV": 1.09}, {"from": "free Zr(NEtMe)4's N bonded to 2 C and Zr", "eV": {"r²SCAN": 0.18, "RPBE": 0.08, "PBEsol": 0.24}, "initial-state_part_in_r²SCAN_eV": 2.05, "final-state_part_in_r²SCAN_eV": -1.87}], "in_r²SCAN": {"bader_charge_without_and_with_the_hole_e": [-1.29, -1.21], "species'_gain_of_bader_electrons_with_the_hole": 0.63, "correction_for_the_hole's_images_already_included_eV": -0.01}}, {"line": "C 1s", "atom": "C4", "which_is": "C in Zr(NEtMe)4, bonded to 3 H and N", "atoms_like_it_with_itself": 4, "bond_lengths_ang": {"H": [1.1, 1.1, 1.1], "N": [1.47]}, "height_over_the_clean_face's_outermost_heavy_atom_ang": 2.5, "doubt": "With a hole in every cell the work function is under 2 eV, so the species probably draws too many electrons. In one such test, putting the holes twice as far apart cut those by 30%, and the line by 0.11 eV.", "binding_energy_eV": {"r²SCAN": 286.42, "RPBE": 286.3, "PBEsol": 286.18}, "shifts": [{"from": "free Zr(NEtMe)4's C bonded to 3 H and N (the mean of 4 such atoms, at 290.77 eV in r²SCAN, which lie from 290.72 to 290.89)", "eV": {"r²SCAN": -1.07, "RPBE": -1.2, "PBEsol": -1.07}, "initial-state_part_in_r²SCAN_eV": 0.89, "final-state_part_in_r²SCAN_eV": -1.96}], "in_r²SCAN": {"bader_charge_without_and_with_the_hole_e": [0.33, -0.83], "species'_gain_of_bader_electrons_with_the_hole": 0.58, "range_of_the_like_atoms'_initial-state_shifts_from_this_one_eV": [-0.14, 0.33], "correction_for_the_hole's_images_already_included_eV": -0.02}}, {"line": "N 1s", "atom": "N5", "which_is": "N in Zr(NEtMe)4, bonded to 2 C and Zr", "atoms_like_it_with_itself": 1, "bond_lengths_ang": {"C": [1.45, 1.45], "Zr": [2.11]}, "height_over_the_clean_face's_outermost_heavy_atom_ang": 4.2, "doubt": "With a hole in every cell the work function is under 2 eV, so the species probably draws too many electrons. In one such test, putting the holes twice as far apart cut those by 30%, and the line by 0.11 eV. The hole draws much of an electron from the slab, although it lies over 4 Å above the surface. That state may be weak in a spectrum, whose main line would then lie higher.", "binding_energy_eV": {"r²SCAN": 398.76, "RPBE": 398.72, "PBEsol": 398.79}, "shifts": [{"from": "the substrate's own line", "eV": {"r²SCAN": 0.34, "RPBE": 0.27, "PBEsol": 0.16}, "initial-state_part_in_r²SCAN_eV": -1.12, "final-state_part_in_r²SCAN_eV": 1.46}, {"from": "free Zr(NEtMe)4's N bonded to 2 C and Zr", "eV": {"r²SCAN": -0.61, "RPBE": -0.69, "PBEsol": -0.55}, "initial-state_part_in_r²SCAN_eV": 0.89, "final-state_part_in_r²SCAN_eV": -1.5}], "in_r²SCAN": {"bader_charge_without_and_with_the_hole_e": [-1.3, -1.2], "species'_gain_of_bader_electrons_with_the_hole": 0.7, "correction_for_the_hole's_images_already_included_eV": -0.12}}, {"line": "C 1s", "atom": "C6", "which_is": "C in Zr(NEtMe)4, bonded to 2 H, N and C", "atoms_like_it_with_itself": 4, "bond_lengths_ang": {"H": [1.1, 1.1], "N": [1.48], "C": [1.52]}, "height_over_the_clean_face's_outermost_heavy_atom_ang": 2.4, "doubt": "With a hole in every cell the work function is under 2 eV, so the species probably draws too many electrons. In one such test, putting the holes twice as far apart cut those by 30%, and the line by 0.11 eV.", "binding_energy_eV": {"r²SCAN": 286.53, "RPBE": 286.42, "PBEsol": 286.36}, "shifts": [{"from": "free Zr(NEtMe)4's C bonded to 2 H, N and C", "eV": {"r²SCAN": -0.96, "RPBE": -1.09, "PBEsol": -0.95}, "initial-state_part_in_r²SCAN_eV": 1.08, "final-state_part_in_r²SCAN_eV": -2.04}], "in_r²SCAN": {"bader_charge_without_and_with_the_hole_e": [0.34, -0.73], "species'_gain_of_bader_electrons_with_the_hole": 0.56, "range_of_the_like_atoms'_initial-state_shifts_from_this_one_eV": [-0.2, 0.18], "correction_for_the_hole's_images_already_included_eV": -0.02}}, {"line": "C 1s", "atom": "C7", "which_is": "C in Zr(NEtMe)4, bonded to 3 H and C", "atoms_like_it_with_itself": 4, "bond_lengths_ang": {"H": [1.09, 1.09, 1.09], "C": [1.53]}, "height_over_the_clean_face's_outermost_heavy_atom_ang": 5.9, "doubt": "With a hole in every cell the work function is under 2 eV, so the species probably draws too many electrons. In one such test, putting the holes twice as far apart cut those by 30%, and the line by 0.11 eV. The hole draws much of an electron from the slab, although it lies over 4 Å above the surface. That state may be weak in a spectrum, whose main line would then lie higher.", "binding_energy_eV": {"r²SCAN": 286.49, "RPBE": 286.27, "PBEsol": 286.32}, "shifts": [{"from": "free Zr(NEtMe)4's C bonded to 3 H and C", "eV": {"r²SCAN": -0.32, "RPBE": -0.6, "PBEsol": -0.28}, "initial-state_part_in_r²SCAN_eV": 0.93, "final-state_part_in_r²SCAN_eV": -1.25}], "in_r²SCAN": {"bader_charge_without_and_with_the_hole_e": [0.06, -1.18], "species'_gain_of_bader_electrons_with_the_hole": 0.83, "range_of_the_like_atoms'_initial-state_shifts_from_this_one_eV": [-0.02, 0.22], "correction_for_the_hole's_images_already_included_eV": -0.01}}, {"line": "Ta 4f7/2", "atom": "Ta8", "which_is": "surface Ta bonded to 5 N, and to N of the species", "atoms_like_it_with_itself": 3, "bond_lengths_ang": {"N": [2.2, 2.21, 2.27, 2.29, 2.31], "species N": [2.34]}, "height_over_the_clean_face's_outermost_heavy_atom_ang": -0.5, "binding_energy_eV": {"r²SCAN": 23.96, "RPBE": 23.82, "PBEsol": 23.78}, "shifts": [{"from": "the substrate's own line", "eV": {"r²SCAN": -0.06, "RPBE": -0.1, "PBEsol": -0.11}, "initial-state_part_in_r²SCAN_eV": -0.12, "final-state_part_in_r²SCAN_eV": 0.06}], "in_r²SCAN": {"bader_charge_without_and_with_the_hole_e": [1.88, 1.36], "range_of_the_like_atoms'_initial-state_shifts_from_this_one_eV": [-0.23, 0.06], "correction_for_the_hole's_images_already_included_eV": 0.0}}, {"line": "N 1s", "atom": "N9", "which_is": "surface N bonded to 4 Ta, and to Zr of the species", "atoms_like_it_with_itself": 1, "bond_lengths_ang": {"Ta": [2.1, 2.2, 2.2, 2.43], "species Zr": [2.09]}, "height_over_the_clean_face's_outermost_heavy_atom_ang": 0.2, "binding_energy_eV": {"r²SCAN": 397.73, "RPBE": 397.77, "PBEsol": 397.94}, "shifts": [{"from": "the substrate's own line", "eV": {"r²SCAN": -0.69, "RPBE": -0.68, "PBEsol": -0.7}, "initial-state_part_in_r²SCAN_eV": -0.75, "final-state_part_in_r²SCAN_eV": 0.06}], "in_r²SCAN": {"bader_charge_without_and_with_the_hole_e": [-1.68, -1.42], "correction_for_the_hole's_images_already_included_eV": 0.0}}], "agreement_of_the_functionals": {"shifts_whose_sign_they_agree_on": 10, "shifts_whose_sign_they_disagree_on": 0, "other_shifts_within_0.1_eV_of_zero_in_one_or_more": 2, "their_mean_span": "0.16 eV, or 26% of the shifts' mean size"}, "clean_face's_top_atoms'_binding_energies_in_r²SCAN_eV": ["N bonded to 5 Ta, 0.0 Å deep: 397.65", "Ta bonded to 5 N, 0.7 Å deep: 23.85", "N bonded to 5 Ta, 0.6 Å deep: 397.33"], "structure": {"about": "In Å, with z along the outward normal. The atoms with lines are numbered, and the rest of the species and the slab's nearest atoms follow.", "cell_ang": [[12.409, 0.0, 0.0], [0.0, 12.409, 0.0], [0.0, 0.0, 22.0]], "atoms": ["Zr1 0.00 0.00 0.00", "N2 -2.08 -1.00 -0.33", "N3 1.52 -1.51 -0.42", "C4 0.04 2.88 0.32", "N5 -0.36 0.05 2.07", "C6 2.38 2.36 0.29", "C7 -1.62 1.35 3.81", "Ta8 1.06 1.92 -2.65", "N9 -0.51 0.55 -1.95", "C 2.68 3.83 0.51", "N 1.07 2.04 -0.31", "H 2.51 4.41 -0.40", "H 2.08 4.27 1.31", "H 3.74 3.95 0.78", "H 2.49 1.85 1.26", "H 3.16 1.94 -0.36", "H -0.96 2.56 0.01", "H 0.09 2.82 1.41", "H 0.10 3.94 0.02", "C -1.43 0.04 3.06", "C 0.93 0.15 2.72", "H -1.82 2.17 3.12", "H -0.74 1.61 4.41", "H -2.47 1.27 4.50", "H -1.24 -0.77 3.79", "H -2.36 -0.23 2.56", "H 1.11 1.11 3.22", "H 1.75 0.03 1.99", "H 1.08 -0.65 3.47", "C -3.34 1.11 0.36", "C -3.34 -0.39 0.17", "C -2.05 -2.35 0.24", "H -3.12 1.65 -0.56", "H -2.62 1.41 1.12", "H -4.33 1.43 0.68", "H -3.58 -0.85 1.13", "H -4.18 -0.68 -0.49", "H -1.18 -2.91 -0.11", "H -2.93 -2.93 -0.07", "H -2.03 -2.32 1.34", "C 1.23 -3.15 1.50", "C 1.40 -2.92 0.00", "C 2.86 -1.07 -0.02", "H 1.06 -4.21 1.68", "H 0.37 -2.59 1.89", "H 2.11 -2.85 2.07", "H 0.54 -3.36 -0.51", "H 2.29 -3.46 -0.35", "H 3.63 -1.66 -0.55", "H 3.05 -1.25 1.05", "H 3.03 -0.02 -0.23", "Ta -1.85 1.89 -2.85", "Ta -1.84 -1.05 -2.64", "N -0.44 3.54 -2.53", "N 2.77 0.42 -2.65", "N 2.71 3.51 -2.76", "N 1.20 1.79 -4.94", "Ta 1.11 -1.12 -2.69", "N -0.44 -2.75 -2.55", "Ta 4.41 -1.04 -2.83", "N -3.50 0.42 -2.71", "Ta 7.24 -1.07 -2.83", "Ta 1.06 8.06 -2.84", "N 2.73 -2.71 -2.79", "N 8.90 -2.68 -2.74", "Ta 4.42 1.86 -2.81", "Ta -0.43 0.40 -4.78", "N 8.90 3.51 -2.74", "Ta 1.04 5.17 -2.83", "Ta -0.24 3.49 -4.83", "N -0.38 6.61 -2.07", "Ta 7.24 1.89 -2.84", "N 5.79 -2.70 -2.49", "N 5.84 0.42 -2.10", "Ta 2.52 3.50 -4.88"]}, "run_times": ["the ground state of a slab in VASP, in PBEsol and then RPBE and then r²SCAN (145 atoms): 3,195 s on 16 vCPUs (Intel Xeon).", "a core hole of a slab in VASP, in PBEsol and then RPBE and then r²SCAN, 9 runs (145 atoms): 2,660 to 4,811 s each on 16 vCPUs (AMD EPYC, Intel Xeon)."]}